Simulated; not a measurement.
{"step": "CN* → C* + N*", "face": "HfN(100)", "about": "Part of a network of reactions for the thermal atomic layer deposition of HfN on itself. The slab was cut from the crystal at rev-vdW-DF2's lattice (a = 4.529 Å), and is 6.9 Å thick, with its lowest 50% of atoms held and Hf and N outermost. In rev-vdW-DF2 it had the lowest surface energy of 6 endings with the film's own formula, of 6 low-index faces that aren't polar, each in its smallest cell. In rev-vdW-DF2's tests of this slab with Cl, CO and an adatom, a finer k-mesh than the energies' moved an energy of adsorption by up to 0.02 eV (1.1%), a wider cell (where the site was the same) by 0.01 eV (0.6%), and more held layers by 0.07 eV (3.0%), where the percentages are of those energies' mean size. Its low work function can bring the program's warning of density in the vacuum, but 7.5 Å more vacuum moved the energies of NH₃, NH₂ and Br by at most 0.001 eV (0.1% of their binding). Vibrations are taken on a rigid slab, so by the reduced mass the stretch of a bond to one of its N, other than H's, can be a quarter or more too low.", "method": "Plane-wave PAW DFT in our DFT code. rev-vdW-DF2 made the structures and vibrations, from starts that learned potentials proposed, and r²SCAN+rVV10, optB88-vdW and RPBE are single points on those structures. optB88-vdW is close kin to rev-vdW-DF2, so their agreement shows little, and RPBE has no dispersion, so it binds large fragments too weakly. A star marks what is adsorbed. Each fragment is alone in its cell on a clean face, where a film that grows is crowded and rough. Energies are electronic, with no zero-point energy unless they say so. The slab is Hf40N40, with its lowest 40 atoms held, in a cell of 1.03 nm² by 22.5 Å, with a dipole correction. Its k-mesh is 2×2 shifted for structures and 3×3 for energies, which are extrapolated from a Gaussian smearing of 0.2 eV. Each energy had a search for lower electronic states. rev-vdW-DF2's also tested for a magnet, and the other methods have spin only where it found one. Wavenumbers are with the slab held still, so by the reduced mass the stretch of a bond to one of its atoms is too low, by up to about half where that atom is much the lighter. Reactants and products are each at their lowest found, and apart, from runs that aren't among those timed here. Atoms count as bonded within 1.22 times the sum of their covalent radii plus 0.1 Å, and hollows of different stacking aren't told apart.", "search": "The learned potential PET-MAD began 18 scans and 40 guesses with the bonds half made, and refined the lowest, which it also tried at 24 other places. Another learned potential climbed from 32 copies of the lowest tops. DFT tried 1 of the lowest paths, and a lower one may exist. Moves between sites and conformers are taken to be faster than the step. One calculator jumped between all these structures, which is the likely cause of any warning on its trajectory's energy.", "known_errors": ["Against 15 barriers of small molecules on Ru, Rh, Ir and NiAl, derived from measurements (three are those of functionals that match molecular beams, one of them RPBE), the mean absolute error was 0.41 eV (46% of the mean size) in rev-vdW-DF2, 0.50 (55%) in r²SCAN+rVV10, 0.35 (39%) in optB88-vdW and 0.16 (18%) in RPBE. On average rev-vdW-DF2 put the 7 from the gas 0.56 eV (77%) too low, the 5 splittings on the surface 0.29 eV (31%) too low and the 3 recombinations 0.28 eV (22%) too high. In rev-vdW-DF2, 29 differences between them of over 0.2 eV (0.87 on average) were 58% off, and 86% had the right sign. So rev-vdW-DF2 missed our pass mark (0.2 eV and 25%, with differences under 50% off and 85% right in sign). RPBE met it. Trends between faces are barely tested. No measured case had a halogen, a precursor or a large ligand, or was on Mo or a silicide.", "A random 162 steps were searched again on PET-MAD alone, about three times as hard and from another seed. In rev-vdW-DF2 its top was over 0.1 eV lower (about 14% of a typical barrier) in 24, and that much higher in 11. Only 10 of the lower ones were converged saddles that lead to the products, and those were at most 0.5 eV lower.", "As a test of the program alone, VASP made r²SCAN+rVV10 single points on the same structures for 1099 steps of smaller fragments without spin. Its barriers differed from our DFT code's by a mean 0.004 eV (0.6% of their mean size), and by at most 0.03."], "outcome": "The top is a saddle that was converged on DFT's forces, with a negative curvature along its mode. DFT relaxations from its two sides gave the structures before and after it. Those could stop at 0.05 eV/Å, so either may be a shelf and no true minimum.", "top_above_the_reactants_eV": {"rev-vdW-DF2": 3.37, "r²SCAN+rVV10": 3.37, "optB88-vdW": 3.46, "RPBE": 3.66, "range": "0.29 eV, 8% of their mean size (0.09 eV without RPBE)"}, "reaction_energy_eV": {"rev-vdW-DF2": 2.49, "r²SCAN+rVV10": 2.21, "optB88-vdW": 2.43, "RPBE": 2.6, "range": "0.39 eV, 16% of their mean size (0.28 eV without RPBE)", "signs": "agree"}, "rates": {"about": "By transition-state theory, at kT/h over the highest in free energy of the top and the two sides, with no tunnelling, diffusion or count of equivalent paths. Where two fragments meet, a constant is per site, and is to be multiplied by both coverages. The adsorbate's atoms vibrate harmonically on a rigid slab, with imaginary modes and those under 50 cm⁻¹ raised to that, which understates the entropy of what is loosely bound.", "°C": [200, 300, 400], "forward": {"rev-vdW-DF2_zero_point_change_to_the_top_eV": -0.04, "rev-vdW-DF2_prefactor_over_the_top_at_300_°C_per_s": "1.4e+12", "log10_rate_constant_per_s": {"rev-vdW-DF2": [-23.3, -17.2, -12.8], "r²SCAN+rVV10": [-23.3, -17.1, -12.8], "optB88-vdW": [-24.3, -17.9, -13.5], "RPBE": [-26.4, -19.7, -15.0], "range": [3.1, 2.6, 2.2], "range_without_RPBE": [1.0, 0.8, 0.7]}}, "backward": {"rev-vdW-DF2_zero_point_change_to_the_top_eV": -0.01, "rev-vdW-DF2_prefactor_over_the_top_at_300_°C_per_s": "5.0e+12", "log10_rate_constant_per_s": {"rev-vdW-DF2": [3.4, 5.1, 6.2], "r²SCAN+rVV10": [0.5, 2.6, 4.1], "optB88-vdW": [1.8, 3.7, 5.1], "RPBE": [1.5, 3.5, 4.9], "range": [2.9, 2.5, 2.1], "range_without_RPBE": [2.9, 2.5, 2.1]}}}, "in_rev-vdW-DF2": {"apart": {"CN*": "C to 2 Hf; N to 1 Hf", "C*": "C to 4 Hf and 1 N", "N*": "N to 2 Hf"}, "along_the_path": {"before": {"eV_against_the_top_on_the_structures_mesh": -1.79, "parting_C1–N2_Å": 1.35, "bonded": "C to 3 Hf and 1 N; N to 2 Hf"}, "top": {"eV_against_the_top_on_the_structures_mesh": 0.0, "parting_C1–N2_Å": 2.58, "bonded": "C to 4 Hf and 1 N; N to 2 Hf and 1 N"}, "after": {"eV_against_the_top_on_the_structures_mesh": -0.14, "parting_C1–N2_Å": 2.86, "bonded": "C to 4 Hf and 1 N; N to 2 Hf and 1 N"}}, "at_the_top": {"bonds_to_the_slab_Å": {"C1–N(s)": [1.4], "C1–Hf(s)": [2.33, 2.33, 2.67, 2.68], "N2–N(s)": [1.8], "N2–Hf(s)": [2.07, 2.08]}, "bader_charge_e": -1.55, "bader_charges_e": {"C1": -0.54, "N2": -1.01}, "work_function_eV": {"clean": 2.87, "with_it": 3.45}, "d_band_centre_of_the_bonded_atoms_when_clean_eV": 1.44, "largest_move_of_a_slab_atom_Å": 0.31, "wavenumbers_cm-1": "291i 360 370 520 531 766", "structure_Å": "C1 0.00 0.00 1.06; N2 0.81 -2.44 1.28; Hf(s) -1.92 0.72 -0.05; Hf(s) 1.13 1.70 -0.06; Hf(s) 2.10 -1.35 0.08; Hf(s) -0.87 -2.33 0.07; N(s) 0.10 -0.30 -0.31; N(s) 1.18 -3.52 -0.10"}}, "run_times": ["a search for a fragment's poses with the learned potential PET-MAD (82 atoms): 102 s on 16 vCPUs (AMD EPYC).", "a search for a step's saddles with the learned potential PET-MAD (82 atoms): 860 s on 16 vCPUs (AMD EPYC).", "rev-vdW-DF2 search for a saddle and its ends in our DFT code, with the learned potential PET-MAD choosing the steps (82 atoms): 978 s on 16 vCPUs (Intel Xeon).", "rev-vdW-DF2 relaxation of a slab in our DFT code (80 atoms): 41 s on 16 vCPUs (AMD EPYC).", "rev-vdW-DF2 single point on a slab in our DFT code, with a search for lower electronic states, 3 runs (80 to 82 atoms): 29 to 1,284 s each on 16 vCPUs (AMD EPYC, Intel Xeon).", "r²SCAN+rVV10 single point on a slab in our DFT code, with a search for lower electronic states, 2 runs (80 to 82 atoms): 399 to 544 s each on 16 vCPUs (Intel Xeon).", "optB88-vdW single point on a slab in our DFT code, with a search for lower electronic states, 2 runs (80 to 82 atoms): 77 to 164 s each on 16 vCPUs (AMD EPYC, Intel Xeon).", "RPBE single point on a slab in our DFT code, with a search for lower electronic states, 2 runs (80 to 82 atoms): 51 to 216 s each on 16 vCPUs (AMD EPYC, Intel Xeon).", "searches for saddles and their ends with a learned potential, and not DFT (82 atoms): 17 s on one shared H100.", "rev-vdW-DF2 force constants of an adsorbate by finite differences in our DFT code (82 atoms): 250 s on 16 vCPUs (AMD EPYC)."]}